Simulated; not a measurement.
{"formula": "Ag2InGeSe4", "space_group": "Pmn2_1", "property": "electric field gradients and quadrupole couplings", "method": {"name": "r²SCAN+rVV10", "program": "dft", "known_error": "In our tests on 74 crystals, 83 quadrupole couplings of various elements lay typically 10% from the measured ones, and within 25% four times in five, though small ones can be far off."}, "notes": ["The gradients are for atoms at rest. Vzz is the tensor's principal value of largest size. A coupling is the size of eQVzz/h, for the isotope's tabulated quadrupole moment Q (Stone, IAEA, INDC(NDS)-0833, 2021). A site's number counts its element's sites in the structure's order.", "Spin–orbit coupling is left out, which can move the gradients at and beside In. In our tests it moved some heavy elements' by next to nothing, and Bi's in Bi₂Se₃ by over half."], "caution": "Some of these results are doubtful; see the notes after them.", "values": {"sites": {"Ag": {"Vzz_1e21_V_per_m2": 2.06, "asymmetry": 0.85}, "In": {"Vzz_1e21_V_per_m2": 2.75, "asymmetry": 0.08, "Vzz_axis": "along c (towards a neighbouring Se)", "isotope": "115In", "quadrupole_coupling_size_MHz": 51.4, "highest_NQR_line_MHz": 8.56}, "Ge": {"Vzz_1e21_V_per_m2": -1.48, "asymmetry": 0.02, "isotope": "73Ge", "quadrupole_coupling_size_MHz": 7.02, "highest_NQR_line_MHz": 1.17}, "Se1": {"Vzz_1e21_V_per_m2": 20.7, "asymmetry": 0.73}, "Se2": {"Vzz_1e21_V_per_m2": 20.2, "asymmetry": 0.83}, "Se3": {"Vzz_1e21_V_per_m2": 30.3, "asymmetry": 0.35}}}, "structure": {"cell": {"a": 8.957, "b": 7.06, "c": 6.717}, "sites": [["Ag", "4b", 0.2518, 0.188, 0], ["In", "2a", 0, 0.6645, 0.0144], ["Ge", "2a", 0, 0.3199, 0.5145], ["Se", "2a", 0, 0.3161, 0.1496], ["Se", "2a", 0, 0.6491, 0.6187], ["Se", "4b", 0.2437, 0.1775, 0.6085]], "relaxed_in": "r²SCAN+rVV10", "starting_structure": "a calculated one from the Alexandria database"}, "ground_state": {"method": "r²SCAN+rVV10", "program": "dft", "energy_above_hull_meV_per_atom": 96, "magnetic_order": "none"}, "notes_on_the_results": {"notes": ["Among the atoms of In, Vzz lies along 2 different directions.", "By Löwdin's projections, In's p orbital along the axis of Vzz holds 0.51 electrons, and the two across it 0.53 each on average. These counts move charge from anions to cations, so they compare only between sites with like neighbours, and to about 0.03 electron. In our tests an imbalance of under 0.2 electron followed the gradient poorly.", "At Ag, Ge, Se1, Se2 and Se3, a coarser mesh of k-points may change the gradient by up to a quarter, or by 0.04 × 10²¹ V/m² where it is small.", "Where the asymmetry is near 1, Vzz's sign and axis say little."]}, "run_times": {"this_property": ["r²SCAN+rVV10 single point with electric field gradients, 2 runs (16 atoms): 38 s (200 k-points) and 52 s (480 k-points) on 16 vCPUs (AMD EPYC).", "r²SCAN+rVV10 single point (16 atoms, 200 k-points): 39 s on 16 vCPUs (AMD EPYC).", "Together these used 34 vCPU-minutes."]}}